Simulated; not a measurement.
{"formula": "Li2InBr3", "space_group": "P-4m2", "property": "orbital make-up of the electronic states", "method": {"name": "r²SCAN+rVV10, with Löwdin's projections of the states", "program": "our DFT code", "known_error": "In our tests on 61 crystals, our DFT code and VASP agreed within 0.05 eV on a centre and 1 point on a share nine times in ten, but another choice of orbitals often changes a share by 10 to 60% of itself, and typically moves a centre by 0.1 eV, or by 0.3 for an early metal's d and 0.7 for a metal's p."}, "notes": ["Our DFT code projects the states on free atoms' orbitals, made orthogonal by Löwdin's method, and our own script averages over energy, so counts and shares are approximate.", "A shell's centre is the mean energy of the middle 80% of its filled states, over all its element's atoms, and its marks are the means around their 10% and 90% points. Its count includes its share of the bonds, so a formally empty shell has one too.", "Energies are from the valence-band top, and states are counted down to −17 eV. A shell may have gaps between its marks, so its centre is a mean and needn't be a level. Weight in a distant band can pull a mark far out, and the centre too.", "The shares of the highest filled and the lowest empty state are means over any states that are degenerate with them. Those within 0.3 eV can differ, since a flatter band nearby can outweigh that state.", "The rest of the states lies in shells that aren't named, such as most elements' outer s, or in no orbital, as between the atoms. Most metals' empty p shells aren't projected on, so their neighbours' counts and shares take in part of that weight.", "These states are calculated without spin–orbit coupling, which would split Br 4p and In 5p.", "The remaining notes are on the crystal's structure and ground state.", "The gap of a halide in r²SCAN+rVV10 is typically 25 to 35% too narrow, by our tests."], "structure": {"cell": {"a": 3.993, "c": 9.97}, "sites": [["Li", "2g", 0, 0.5, 0.35], ["In", "1a", 0, 0, 0], ["Br", "1d", 0, 0, 0.5], ["Br", "2f", 0.5, 0.5, 0.1945]], "relaxed_in": "r²SCAN+rVV10", "starting_structure": "a calculated one from the Alexandria database"}, "values": {"filled_shells": {"In 5s": {"electrons_per_atom": 1.9, "centre_eV": -2.16, "lower_mark_eV": -4.3, "upper_mark_eV": -0.1}, "In 5p": {"electrons_per_atom": 0.8, "centre_eV": null, "lower_mark_eV": null, "upper_mark_eV": -1.7}, "Br 4p": {"electrons_per_atom": 5.6, "centre_eV": -1.98, "lower_mark_eV": -3.1, "upper_mark_eV": -1.0}}, "shares_within_0.3_eV_of_the_valence_band_top_percent": {"Br 4p": 57, "In 5s": 40, "In 5p": 1, "the rest": 2}, "shares_within_0.3_eV_of_the_conduction_band_bottom_percent": {"In 5p": 73, "Br 4p": 8, "the rest": 19}, "shares_of_the_highest_filled_state_percent": {"Br 4p": 63, "In 5s": 35, "the rest": 2}, "shares_of_the_lowest_empty_state_percent": {"In 5p": 74, "Br 4p": 1, "the rest": 26}}, "ground_state": {"method": "r²SCAN+rVV10", "program": "our DFT code", "energy_above_hull_meV_per_atom": 44, "magnetic_order": "none"}, "notes_on_the_results": {"notes": ["Part of In 5p lies far down, among the s bands, which pull its lower mark down to −14.1 eV, and can pull its centre too, which comes out at −4.06 eV, so neither is given as a value."]}, "run_times": {"this_property": ["Our DFT code, r²SCAN+rVV10 single point with density of states (6 atoms, 147 k-points, 1,176-point k-mesh for the density of states): 10 s on 16 vCPUs (Intel Xeon)."]}}